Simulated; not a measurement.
{"formula": "SrYbAsI", "space_group": "R3m", "property": "relaxed structure and formation energy", "method": {"name": "r²SCAN+rVV10", "program": "our DFT code", "known_error": "On compounds with a large volume per atom in our tests, it missed measured formation enthalpies by 0.06 eV per atom and volumes by 1.7% on average. Its competing phases and elements may have used any of our builds. Put on one zero, their energies agreed within 0.13 meV per atom in nine of ten, but about one magnetic run in fifty ended in another state."}, "notes": ["A learned potential took the relaxation's first steps, and DFT finished it. No distortion of lower symmetry was looked for, except any that an order of spins or orbitals brings, so the crystal may be unstable against one.", "The hull is built from a list of measured and predicted phases of these elements, in the same method. Most of those were relaxed by a learned potential and then loosely by DFT, which in a few left the potential's cell as it was.", "Our list of phases has no other structure of this formula, so none was compared.", "r²SCAN binds trivalent Yb too weakly, by about 0.6 eV for each Yb atom beyond its usual error, and divalent YbCl₂ by 0.4, in our tests against measurement."], "caution": "Some of these results are doubtful; see the notes after them.", "values": {"formation_energy_eV_per_atom": -1.633, "energy_above_hull_meV_per_atom": 35, "cohesive_energy_eV_per_atom": 3.81, "band_gap_eV": 0.0, "states_at_fermi_level_per_eV_per_atom": 0.44, "unenhanced_sommerfeld_coefficient_mJ_per_K2_per_mol_of_atoms": 1.05, "density_g_per_cm3": 6.06, "volume_Å3_per_atom": 31.69, "magnetic_order": "none", "formation_energy_with_spin_orbit_eV_per_atom": -1.612, "band_gap_with_spin_orbit_eV": 0.0, "states_at_fermi_level_with_spin_orbit_per_eV_per_atom": null, "dimensions_of_bonding": 3, "is_polar": true, "nearest_neighbours_Å": {"Yb–As": 2.89, "Sr–As": 3.05, "Yb–I": 3.33}, "neighbours": {"Sr": "3 As at 3.05 Å and 3 I at 3.46 Å [SrAs₃I₃ octahedron, angles 79 to 93°]", "Yb": "3 As at 2.89 Å and 3 I at 3.33 Å [YbAs₃I₃ octahedron, angles 83 to 100°]", "As": "3 Yb at 2.89 Å and 3 Sr at 3.05 Å", "I": "3 Yb at 3.33 Å and 3 Sr at 3.46 Å"}, "shortest_distances_of_other_pairs_Å": {"Sr–Yb": 3.96}, "lowest_mixture_of_other_formulas": [{"formula": "Sr3AsI3", "space_group": "I4_132", "share_of_atoms": 0.583, "formation_energy_eV_per_atom": -1.833, "structure_is_by_analogy": true}, {"formula": "Yb4As3", "space_group": "I-43d", "share_of_atoms": 0.389, "formation_energy_eV_per_atom": -1.538, "structure_is_from": "the Materials Project"}, {"formula": "Yb", "space_group": "Im-3m", "share_of_atoms": 0.028, "formation_energy_eV_per_atom": -0.03, "lies_below_the_elements_reference": true, "structure_is_from": "the Materials Project"}], "energy_above_that_mixture_meV_per_atom": 35}, "structure": {"cell": {"a": 4.418, "c": 22.502}, "sites": [["Sr", "3a", 0, 0, 0], ["Yb", "3a", 0, 0, 0.4678], ["As", "3a", 0, 0, 0.7408], ["I", "3a", 0, 0, 0.2296]], "relaxed_in": "r²SCAN+rVV10", "before_relaxation": {"source": "a calculated one from the Open Quantum Materials Database", "space_group": "R3m", "cell": {"a": 4.493, "c": 23.007}, "sites": [["Sr", "3a", 0, 0, 0], ["Yb", "3a", 0, 0, 0.465], ["As", "3a", 0, 0, 0.738], ["I", "3a", 0, 0, 0.2284]]}}, "notes_on_the_results": {"notes": ["The values with spin–orbit coupling rest on a further run, with no atom moved. All the others leave it out. In our tests on six compounds, our DFT code and VASP differed by 0.01 eV per atom on average in the coupling's effect on the formation energy. The states vary steeply with energy near the Fermi level, so their average can be far from the density at that level itself.", "The states at the Fermi level are averaged over about 0.1 eV. Its bands overlap so little that this average may be what gives it most of them, so they and the Sommerfeld coefficient are only rough.", "Through its 3 As and 3 I, Sr shares edges with 6 Sr and 6 Yb, and corners with 6 Yb. Through its 3 As and 3 I, Yb shares edges with 6 Sr and 6 Yb, and corners with 6 Sr.", "The formation energy is relative to fcc Sr (ferromagnetic in r²SCAN+rVV10, unlike the real metal; the moments lower that metal by about 8 meV per Sr atom), fcc Yb, grey As and solid I₂.", "No moments survive from a start with parallel spins.", "Any gap is under 0.05 eV, as the valence and conduction bands touch or nearly do. r²SCAN puts ytterbium's filled 4f states too high, which often closes a gap. In that functional the crystal's electrons nearly fill whole bands, so the real one may well be a semiconductor."]}, "run_times": {"relaxation_and_ground_state": ["The learned potential PET-MAD, first guess at the structure, which DFT may not use (4 atoms): 15 s on 4 vCPUs (AMD EPYC).", "Our DFT code, r²SCAN+rVV10 single point, 2 runs (4 atoms): 8 s (256 k-points, light settings) and 10 s (64 k-points, spin-polarised) on 4 vCPUs (Intel Xeon).", "Our DFT code, r²SCAN+rVV10 relaxation (4 atoms, 256 k-points, 6 steps): 26 s on 4 vCPUs (Intel Xeon).", "Our DFT code, r²SCAN+rVV10 relaxation (4 atoms, 1,728 k-points, 3 steps): 19 s on 16 vCPUs (Intel Xeon).", "Our DFT code, r²SCAN+rVV10 single point (4 atoms, 256 k-points, spin-polarised, light settings): 41 s on 4 vCPUs (Intel Xeon).", "Our DFT code, r²SCAN+rVV10 single point with band energies (4 atoms, 392 k-points, bands at 180 k-points): 33 s on 4 vCPUs (Intel Xeon).", "Our DFT code, r²SCAN+rVV10 single point with density of states (4 atoms, 1,323 k-points): 18 s on 16 vCPUs (Intel Xeon).", "Our DFT code, r²SCAN+rVV10+SOC single point with density of states (4 atoms, 1,323 k-points): 62 s on 16 vCPUs (Intel Xeon).", "Together these used 35 vCPU-minutes."]}}